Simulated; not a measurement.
{"formula": "La2FeRuAs2O2", "space_group": "P-4m2", "property": "magnetocrystalline anisotropy and orbital moments", "method": {"name": "r²SCAN with spin–orbit coupling, by second variation with a local stand-in for r²SCAN's exchange–correlation kernel in the spins' response", "program": "dft", "known_error": "On 20 ferromagnetic metals in our tests, given their measured structures and orders, it had the measured easy direction for 15 and the anisotropy constant within a factor of two for 10, but another order can reverse its sign."}, "notes": ["In the calculated order, spins are opposed in all of the Fe–Fe pairs at 4.08 Å and in none at 5.76 Å. The real crystal's pattern can be another.", "Orbital moments are means over a site's atoms, within atomic spheres, in second variation, and positive where parallel to the atom's spin.", "None of the insulators with first-row d³ or high-spin d⁵ ions that we set against measurement had a measured anisotropy over 0.3 meV per magnetic atom. Where the calculated one was larger, PBE and r²SCAN have differed by as much as a factor of two or three.", "The finest k-mesh has 3,969 points, with 161 empty bands and a smearing of 0.1 eV.", "The anisotropy is for 0 K, and includes the dipolar energy. We haven't tested the orbital moments against measurements.", "The remaining notes are on the crystal's structure and ground state.", "r²SCAN can give a metal moments that are too large, or that the real one lacks, and can choose the wrong order."], "caution": "Some of these results are doubtful; see the notes after them.", "values": {"anisotropy_constant_MJ_per_m3": -0.38, "anisotropy_energy_meV_per_magnetic_atom": -0.35, "easy_plane_at_right_angles_to": "c", "direction_is_clear_of_the_k_point_error": false, "orbital_moments_μB": {"spins along c": {"Fe": 0.027}, "spins along a": {"Fe": 0.069}}}, "structure": {"cell": {"a": 4.076, "c": 8.727}, "sites": [["La", "2g", 0, 0.5, 0.36], ["Fe", "1a", 0, 0, 0], ["Ru", "1b", 0.5, 0.5, 0], ["As", "2g", 0, 0.5, 0.8492], ["O", "1c", 0.5, 0.5, 0.5], ["O", "1d", 0, 0, 0.5]], "relaxed_in": "r²SCAN", "starting_structure": "a calculated one from the Alexandria database"}, "ground_state": {"method": "r²SCAN", "program": "dft", "energy_above_hull_meV_per_atom": 40, "magnetic_order": "antiferromagnetic"}, "notes_on_the_results": {"notes": ["Spin–orbit coupling is added to the collinear state by second variation. In r²SCAN the spin moments within atomic spheres are Fe ±2.70 μB. Without spin–orbit coupling, and on a rough k-mesh, the gap is about 0.2 eV, though the ground state's bands touch or overlap between its points.", "The spins come out lying in the plane at right angles to c. Along c they cost 0.346 meV per magnetic atom more, so K = −0.382 MJ/m³, to within about 0.035 from the k-points and their smearing. In our tests on insulators semilocal functionals have missed by as much as this K, so which direction is easiest is in some doubt.", "In meV per magnetic atom, the energy along a less that along c is made of −0.360 from spin–orbit coupling in second variation and +0.014 from the dipolar fields of every atom's moment, an anion's too (without a sample's shape). Half the change in each element's spin–orbit energy is La −0.050, Fe −0.136, Ru −0.189, As +0.039, O +0.000. That splits what two elements cause together equally between them, and would add up to the first part if second order were exact.", "The remaining notes are on the crystal's structure and ground state.", "The ground state's bands, in r²SCAN, touch or overlap only slightly, and that functional can close a real gap."]}, "run_times": {"this_property": ["r²SCAN single point with force-theorem magnetic anisotropy (16 atoms, 75 k-points, spin-polarised): 2.4 min on 4 vCPUs (AMD EPYC).", "r²SCAN single point with force-theorem magnetic anisotropy, 3 runs (16 atoms, 147 k-points, spin-polarised): from 81 s to 16 min (3,969-point k-mesh for the non-self-consistent bands) on 16 vCPUs, summing to 22 min.", "pymatgen, Ewald sums of magnetic dipoles: 1 s on 4 vCPUs (AMD EPYC).", "Together these used 6.1 vCPU-hours."]}}